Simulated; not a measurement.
{"formula": "MgRh2Sb", "space_group": "P4/mmm", "property": "plasma frequency and Fermi velocity", "method": {"name": "r²SCAN", "program": "The DFT code and BoltzTraP2 26.3.1", "known_error": "In our tests on 28 metals, its plasma frequencies missed the measured ones by 13% in the median and were mostly too high, most of all in the magnets Fe and FeSn, at 1.7 and 2.6 times the measured."}, "notes": ["BoltzTraP2 interpolated the bands from 294 irreducible k-points. The sums over the Fermi surface are at 300 K, without spin–orbit coupling. The plasma frequency is Drude's, unscreened. All electrons are taken to have one mean free path λ, which isn't calculated. Correlations that make electrons heavier are left out."], "caution": "The crystal's structure or ground state is in some doubt; see the notes after the results.", "structure": {"cell": {"a": 4.222, "c": 3.536}, "sites": [["Mg", "1a", 0, 0, 0], ["Rh", "2e", 0, 0.5, 0.5], ["Sb", "1c", 0.5, 0.5, 0]], "relaxed_in": "r²SCAN", "starting_structure": "a calculated one from the Open Quantum Materials Database"}, "values": {"plasma_frequency_eV": 5.92, "rms_fermi_velocity_1e5_m_per_s": 8.58, "resistivity_times_mean_free_path_1e-16_ohm_m2": 12.8, "lowest_plasma_frequency_eV": 4.78, "highest_plasma_frequency_eV": 7.71, "resistivity_times_mean_free_path_along_best_axis_1e-16_ohm_m2": 7.57, "resistivity_times_mean_free_path_along_worst_axis_1e-16_ohm_m2": 19.5}, "ground_state": {"method": "r²SCAN", "program": "dft", "energy_above_hull_meV_per_atom": 55, "magnetic_order": "none"}, "notes_on_the_results": {"notes": ["The plasma frequency is 4.78 eV in the ab plane and 7.71 along c, with a root mean square of 5.92. On their own k-mesh, these sums have 0.29 states per eV and atom at the Fermi level.", "The resistivity times λ is 19.5 × 10⁻¹⁶ Ω m² in the ab plane and 7.57 along c, with a harmonic mean of 12.8.", "The remaining notes are on the crystal's structure and ground state.", "Another structure of this formula, one from Alexandria in space group I4/mmm, lies 10 meV per atom below the crystal."]}, "run_times": {"this_property": ["r²SCAN single point with band energies, 3 runs (4 atoms, 686 k-points): from 12 s (bands at 120 k-points) to 17 s (bands at 320 k-points) on 4 vCPUs (Intel Xeon), summing to 43 s.", "BoltzTraP2, band interpolation and Boltzmann transport, 2 runs (4 atoms, 3 bands): 7 s (120 irreducible k-points) and 7 s (294 irreducible k-points) on 4 vCPUs (Intel Xeon).", "Together these used 3.8 vCPU-minutes."]}}